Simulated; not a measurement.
{"formula": "CuPdGaO4", "space_group": "Imma", "property": "electric field gradients and quadrupole couplings", "method": {"name": "r²SCAN+U (U = 3 eV on Cu)", "program": "dft", "known_error": "In our tests on 74 crystals, none a known magnet or with a U, 83 quadrupole couplings lay typically 10% from the measured ones, but small ones can be far off, and in four salts with nearly degenerate d orbitals Fe's Mössbauer splittings were mostly 1.6 to 3 times too large."}, "notes": ["The gradients are for atoms at rest. Vzz is the tensor's principal value of largest size. A coupling is the size of eQVzz/h, for the isotope's tabulated quadrupole moment Q (Stone, IAEA, INDC(NDS)-0833, 2021). A site's number counts its element's sites in the structure's order.", "The remaining notes are on the crystal's structure and ground state.", "r²SCAN+U puts Cu's and Ag's filled d levels too high, so such a compound's gap is typically 0.8 to 1.5 eV too narrow, and can close."], "caution": "Some of these results are doubtful; see the notes after them.", "structure": {"cell": {"a": 5.897, "b": 6.071, "c": 8.48}, "sites": [["Cu", "4e", 0, 0.25, 0.633], ["Pd", "4a", 0, 0, 0], ["Ga", "4c", 0.25, 0.25, 0.25], ["O", "8h", 0, 0.0319, 0.2385], ["O", "8i", 0.2286, 0.25, 0.0131]], "relaxed_in": "r²SCAN+U (U = 3 eV on Cu)", "starting_structure": "a calculated one from the Alexandria database"}, "values": {"sites": {"Cu": {"Vzz_1e21_V_per_m2": -1.34, "asymmetry": 0.29, "Vzz_axis": "along a", "isotope": "63Cu", "quadrupole_coupling_size_MHz": 7.12, "highest_NQR_line_MHz": 3.61}, "Pd": {"Vzz_1e21_V_per_m2": null}, "Ga": {"Vzz_1e21_V_per_m2": -3.33, "asymmetry": 0.85, "isotope": "69Ga", "quadrupole_coupling_size_MHz": 13.8, "highest_NQR_line_MHz": 7.68}, "O1": {"Vzz_1e21_V_per_m2": 7.21, "asymmetry": 0.06, "isotope": "17O", "quadrupole_coupling_size_MHz": 4.47, "highest_NQR_line_MHz": 1.34}, "O2": {"Vzz_1e21_V_per_m2": -7.4, "asymmetry": 0.3, "isotope": "17O", "quadrupole_coupling_size_MHz": 4.58, "highest_NQR_line_MHz": 1.35}}}, "ground_state": {"method": "r²SCAN+U", "program": "dft", "energy_above_hull_meV_per_atom": 54, "magnetic_order": "none"}, "notes_on_the_results": {"notes": ["In 10²¹ V/m², Vzz comes out as −4.0 (asymmetry 0.35) at Pd. That isn't given as a value, since it's what is left of large parts that cancel, on which our codes have disagreed.", "By Löwdin's projections, Cu's d orbitals hold 9.72 electrons, and dxy + dx²−y² − (dxz + dyz)/2 − dz² is −0.05, with z along the axis of Vzz. These counts move charge from anions to cations, so they compare only between sites with like neighbours, and to about 0.03 electron. A positive imbalance makes Vzz more positive, but uneven p orbitals, which aren't counted, often outweigh it.", "Where the asymmetry is near 1, Vzz's sign and axis say little."]}, "run_times": {"this_property": ["r²SCAN+U single point with electric field gradients (14 atoms, 288 k-points): 38 s on 4 vCPUs (Intel Xeon).", "r²SCAN+U single point (14 atoms, 288 k-points): 51 s on 4 vCPUs (Intel Xeon).", "Together these used 5.9 vCPU-minutes."]}}